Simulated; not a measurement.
{"formula": "Ca4PtSn3", "space_group": "Pmm2", "property": "relaxed structure and formation energy", "method": {"name": "r²SCAN", "program": "dft", "known_error": "On alloys and other crystals with few anions or none in our tests, it missed measured formation enthalpies by 0.05 eV per atom and volumes by 1.5% on average. Its competing phases and elements may have used any of our builds. Put on one zero, their energies agreed within 0.13 meV per atom in nine of ten, but about one magnetic run in fifty ended in another state."}, "notes": ["A learned potential took the relaxation's first steps, and DFT finished it. No distortion of lower symmetry was looked for, except any that an order of spins or orbitals brings, so the crystal may be unstable against one.", "The values with spin–orbit coupling rest on a further run, with no atom moved. All the others leave it out.", "The hull is built from a list of measured and predicted phases of these elements, in the same method. Most of those were relaxed by a learned potential and then loosely by DFT, which in a few left the potential's cell as it was.", "In our tests the cohesive energies of 22 transition metals missed by 0.4 eV per atom on average, and a compound carries its elements' errors in proportion.", "The states at the Fermi level are averaged over about 0.1 eV.", "A label such as Ca1 counts that element's sites, in the structure's order.", "The formation energy is relative to fcc Ca, fcc Pt and grey Sn.", "Our list of phases has no other structure of this formula, so none was compared.", "r²SCAN puts grey tin, the reference for Sn, about 0.1 eV per atom too far below white tin, the metal (against the real difference in Mehl et al., arXiv:2010.07168). So a metal's formation energy can be about 0.1 eV too high for each Sn atom, as our fit to measured intermetallics also finds, with a wide scatter. That changes its energy above the hull only where elemental Sn is a competing phase."], "values": {"formation_energy_eV_per_atom": -0.765, "energy_above_hull_meV_per_atom": 85, "cohesive_energy_eV_per_atom": 3.74, "band_gap_eV": 0.0, "states_at_fermi_level_per_eV_per_atom": 0.56, "unenhanced_sommerfeld_coefficient_mJ_per_K2_per_mol_of_atoms": 1.31, "density_g_per_cm3": 5.11, "volume_Å3_per_atom": 28.87, "magnetic_order": "none", "formation_energy_with_spin_orbit_eV_per_atom": -0.756, "band_gap_with_spin_orbit_eV": 0.0, "states_at_fermi_level_with_spin_orbit_per_eV_per_atom": 0.54, "dimensions_of_bonding": 3, "is_polar": true, "nearest_neighbours_Å": {"Pt–Sn": 2.65, "Sn–Sn": 2.89, "Ca–Pt": 3.03, "Ca–Sn": 3.16}, "neighbours": {"Ca1": "1 Pt at 3.03 Å, 6 Sn (4 at 3.34 and 2 at 3.63 Å) and 6 Ca (4 at 3.95 and 2 at 4.01 Å)", "Ca2": "2 Pt at 3.18 Å, 5 Sn (1 at 3.23 and 4 at 3.29 Å) and 2 Ca at 3.62 Å", "Ca3": "7 Sn (4 at 3.27, 1 at 3.30 and 2 at 3.42 Å)", "Ca4": "3 Sn (1 at 3.16 and 2 at 3.24 Å), 4 Pt at 3.31 Å and 6 Ca (2 at 3.62 and 4 at 3.95 Å)", "Pt": "2 Sn at 2.65 Å (112° apart) and 7 Ca (1 at 3.03, 2 at 3.18 and 4 at 3.31 Å)", "Sn1 and Sn3": "2 Sn at 2.89 Å and 7 Ca at 3.16 to 3.63 Å", "Sn2": "2 Pt at 2.65 Å (112° apart) and 7 Ca (2 at 3.24, 4 at 3.29 and 1 at 3.30 Å)"}, "lowest_mixture_of_other_formulas": [{"formula": "Ca3Pt2Sn2", "space_group": "Pbcm", "share_of_atoms": 0.438, "formation_energy_eV_per_atom": -0.972, "structure_is_from": "Alexandria"}, {"formula": "CaSn", "space_group": "Cmcm", "share_of_atoms": 0.375, "formation_energy_eV_per_atom": -0.75, "structure_is_from": "the Materials Project"}, {"formula": "Ca2Sn", "space_group": "Pnma", "share_of_atoms": 0.188, "formation_energy_eV_per_atom": -0.766, "structure_is_from": "the Materials Project"}], "energy_above_that_mixture_meV_per_atom": 85}, "structure": {"cell": {"a": 4.392, "b": 4.712, "c": 11.163}, "sites": [["Ca", "1a", 0, 0, 0], ["Ca", "1b", 0, 0.5, 0.4631], ["Ca", "1c", 0.5, 0, 0.6998], ["Ca", "1d", 0.5, 0.5, 0.205], ["Pt", "1a", 0, 0, 0.2717], ["Sn", "1b", 0, 0.5, 0.7528], ["Sn", "1c", 0.5, 0, 0.4043], ["Sn", "1d", 0.5, 0.5, 0.9217]], "relaxed_in": "r²SCAN", "before_relaxation": {"source": "a calculated one from the Alexandria database", "space_group": "Pmm2", "cell": {"a": 4.485, "b": 4.617, "c": 11.237}, "sites": [["Ca", "1a", 0, 0, 0], ["Ca", "1b", 0, 0.5, 0.4605], ["Ca", "1c", 0.5, 0, 0.6965], ["Ca", "1d", 0.5, 0.5, 0.2026], ["Pt", "1a", 0, 0, 0.2714], ["Sn", "1b", 0, 0.5, 0.7518], ["Sn", "1c", 0.5, 0, 0.4044], ["Sn", "1d", 0.5, 0.5, 0.9198]]}}, "notes_on_the_results": {"notes": ["No moments survive from a start with parallel spins."]}, "run_times": {"relaxation_and_ground_state": ["The learned potential PET-MAD, first guess at the structure, which DFT may not use (8 atoms): 11 s on 4 vCPUs (AMD EPYC).", "r²SCAN single point, 4 runs (8 atoms): from 13 s (128 k-points, light settings) to 51 s (384 k-points) on 4 vCPUs (Intel Xeon), summing to 2.1 min.", "r²SCAN relaxation, 2 runs (8 atoms): 11 s (168 k-points, 6 steps) and 34 s (384 k-points, 5 steps) on 16 vCPUs.", "r²SCAN single point with band energies (8 atoms, 210 k-points, bands at 186 k-points): 8 s on 16 vCPUs (AMD EPYC).", "r²SCAN single point with density of states (8 atoms, 108 k-points, 864-point k-mesh for the density of states): 14 s on 16 vCPUs (Intel Xeon).", "r²SCAN+SOC single point with density of states (8 atoms, 108 k-points, 864-point k-mesh for the density of states): 1.7 min on 16 vCPUs (Intel Xeon).", "Together these used 55 vCPU-minutes."]}}